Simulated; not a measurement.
{"formula": "Y6In2O", "space_group": "Fm-3m", "property": "magnetic ground state among collinear orders", "method": {"name": "r²SCAN", "program": "dft", "known_error": "On metals with no moment on V to Ni or in an f shell in our tests, it told rightly whether a magnet has a net moment or is an antiferromagnet in 4 of 7, gave moments to 7 of 18 that have no magnetic order, and made weak magnets' moments several times too large. Its competing phases and elements may have used one too. Put on one zero, their energies agreed within 0.13 meV per atom in nine of ten, but about one magnetic run in fifty ended in another state."}, "notes": ["The moments are spins alone, and a site's is that within a sphere whose radius is about 0.4 of its atom's shortest bond.", "The polarisation is averaged over about 0.1 eV."], "caution": "Some of these results are doubtful; see the notes after them.", "structure": {"cell": {"a": 9.701}, "sites": [["Y", "24e", 0.2492, 0, 0], ["In", "8c", 0.25, 0.25, 0.25], ["O", "4a", 0, 0, 0]], "relaxed_in": "r²SCAN", "starting_structure": "a calculated one from the Alexandria database"}, "values": {"magnetic_order": "ferromagnetic", "kind_of_order_is_decided_in_this_method": false, "net_moment_μB_per_formula_unit": 3.53, "magnetisation_T": 0.18, "site_moments_μB": {"Y": 0.18, "In": -0.06, "O": 0.03}, "spin_polarisation_at_fermi_level_percent": 62, "list_of_orders": [{"order": "parallel spins", "energy_meV_per_magnetic_atom": 0}, {"order": "spins opposed in all of the Y–Y pairs at 4.83 Å (0.2 μB on only 1/3 of the Y)", "energy_meV_per_magnetic_atom": 6.4}, {"order": "no moments", "energy_meV_per_magnetic_atom": 20}]}, "ground_state": {"method": "r²SCAN", "program": "dft", "energy_above_hull_meV_per_atom": 57}, "notes_on_the_results": {"notes": ["By their coarse meshes of k-points, the list's energies can be several meV off.", "The magnetic order is undecided, since the lowest states are too close to rank with confidence. One of them has opposed spins and no net moment, and the values are for another. The pairs that O bridges at over 140° are Y–O–Y at 4.83 Å (180°). DFT often gives a metal weak moments that the real one lacks, so this one's may not be real.", "This is the lowest state found from 12 collinear starts. The list's distances and energies, per Y, are from rougher runs with fewer k-points, on the structure relaxed from parallel spins. With the two compared states relaxed and with the full k-points, the best other state lies 0.5 meV per Y higher."]}}